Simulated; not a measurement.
{"formula": "HfZr3Fe4", "space_group": "P4/mmm", "property": "magnetocrystalline anisotropy and orbital moments", "method": {"name": "r²SCAN with spin–orbit coupling, in the projected form, by second variation, summed by tetrahedra", "program": "dft", "known_error": "On 20 ferromagnetic metals in our tests, given their measured structures and orders, it had the measured easy direction for 16 and the anisotropy constant within a factor of two for 10, but another order can reverse its sign. r²SCAN has no unique form for spins that can tilt. On 60 random magnets with small cells, in the DFT code but with smearing, older PAW data and coarser k-meshes, the spin–orbit part in its multicollinear form, which we trust less, differed from the projected form's by a median of 21%, and had the other sign for 6. In the projected form, second variation came within 10% of self-consistent runs for 56 of the 58 of those that had both."}, "notes": ["With so heavy an element, second variation can be a third off a self-consistent result.", "The anisotropy is for 0 K, and includes the dipolar energy. We haven't tested the orbital moments against measurements.", "The remaining notes are on the crystal's structure and ground state.", "r²SCAN puts the magnetic metals Cr, Fe and Co too low in energy beside many of their compounds, so one that has been made can seem unstable, most of all where that element is among its competing phases.", "r²SCAN can give a metal moments that are too large, or that the real one lacks, and can choose the wrong order."], "structure": {"cell": {"a": 3.187, "c": 12.565}, "sites": [["Hf", "1a", 0, 0, 0], ["Zr", "1b", 0, 0, 0.5], ["Zr", "2g", 0, 0, 0.2487], ["Fe", "2h", 0.5, 0.5, 0.1232], ["Fe", "2h", 0.5, 0.5, 0.3744]], "relaxed_in": "r²SCAN", "starting_structure": "a calculated one from the Alexandria database"}, "values": {"anisotropy_constant_MJ_per_m3": 1.19, "anisotropy_energy_meV_per_magnetic_atom": 0.24, "easy_axis": "c", "direction_is_clear_of_the_k_point_error": true, "orbital_moments_μB": {"spins along c": {"Zr2": -0.003, "Fe1": 0.021, "Fe2": 0.022}, "spins along a": {"Zr2": -0.001, "Fe1": 0.018, "Fe2": 0.021}}}, "ground_state": {"method": "r²SCAN", "program": "dft", "energy_above_hull_meV_per_atom": 118, "magnetic_order": "antiferromagnetic"}, "notes_on_the_results": {"notes": ["In the calculated order, spins are opposed in all of the Fe1–Fe1 pairs at 3.09 Å and in all of the Fe2–Fe2 pairs at 3.16 Å. An element's sites are numbered as they come in the structure. The real crystal's pattern can be another.", "Spin–orbit coupling is added to the collinear state by second variation. In r²SCAN the spin moments within atomic spheres are Fe1 ±1.33, Fe2 ±1.44 μB.", "The easy axis is c. Spins at right angles to it, along a, cost 0.237 meV per magnetic atom more, so K = 1.19 MJ/m³, to within about 0.13 from the k-points and how they are summed.", "In meV per magnetic atom, the energy along a less that along c is made of +0.237 from spin–orbit coupling in second variation with smearing, +0.013 from removing the smearing and −0.013 from the dipolar fields between the atoms (without a sample's shape). Half the change in each element's spin–orbit energy is Hf +0.192, Zr +0.037, Fe +0.003. That splits what two elements cause together equally between them, and would add up to the first part if second order were exact.", "Orbital moments are means over a site's atoms, projected on orthogonalised (Löwdin) atomic orbitals, in second variation, and positive where parallel to the atom's spin.", "The dipolar part is summed over the spin density of the run without spin–orbit coupling. It leaves out each atom's field on itself, taking an atom to be all the points that lie nearest to it. With touching spheres as the atoms, it would be −0.011 meV per magnetic atom, in place of −0.013.", "In its projected form, r²SCAN sees the spin density only along the direction that is being tested, so a tilt of the spins away from that direction has no exchange field.", "The finest k-mesh has 7,776 points. The directions' energies are summed on it by tetrahedra, which have no smearing but converge more slowly with the k-mesh. The density, the spin and orbital moments and the elements' shares have a Gaussian smearing of 0.1 eV. The PAW data and the cutoff, of 561 eV, are the defaults of the DFT code."]}, "run_times": {"this_property": ["r²SCAN single point (8 atoms, 288 k-points, spin-polarised): 46 s on 4 vCPUs (Intel Xeon).", "NumPy and SciPy, dipolar sum over the spin density: 5 s on 4 vCPUs (Intel Xeon).", "r²SCAN single point with force-theorem magnetic anisotropy, continued from the converged state, 2 runs (8 atoms, 288 k-points, spin-polarised): 5.3 min (2,304-point k-mesh for the non-self-consistent bands) and 13 min (7,776-point k-mesh for the non-self-consistent bands) on 4 vCPUs (Intel Xeon).", "Together these used 77 vCPU-minutes."]}}